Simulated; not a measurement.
{"formula": "CaSi2", "space_group": "R-3m", "property": "phonon-limited electrical resistivity", "method": {"name": "Harmonic phonons and their coupling to the electrons by linear response in r²SCAN, without spin–orbit coupling, and then the Boltzmann equation, whose result our own script scales to the converged plasma energy", "program": "dft", "known_error": "In our tests it gave 0.35 to 1.6 times the measured resistivities of 37 compounds, and typically 0.85 times."}, "notes": ["The mesh of phonons stands for a supercell 12 Å wide. The electrons' smearing of 0.4 eV, with which the phonons were calculated, can hide a weak charge-density wave. For the sums over the Fermi surface, the phonons and their coupling were interpolated onto a much denser mesh.", "The resistivity that is given without an axis is the inverse of the conductivity's mean over directions, the mean free path is a mean too, and the plasma energy a root mean square.", "In our tests on 20 superconductors, λ in r²SCAN was typically 1.5 times the value inferred from experiment."], "caution": "Some of these results are doubtful; see the notes after them.", "values": {"resistivity_300K_microohm_cm": 42, "resistivity_by_axis_300K_microohm_cm": {"a": 50, "c": 32}, "resistivity_rise_300K_percent_per_K": 0.41, "resistivity_77K_microohm_cm": 3.5, "resistivity_of_8nm_wire_along_best_of_three_axes_300K_microohm_cm": 61, "current_weighted_mean_free_path_300K_nm": 14, "drude_lifetime_300K_fs": 27, "electronic_thermal_conductivity_by_wiedemann_franz_300K_W_per_m_K": 17, "plasma_energy_eV": 2.1, "plasma_energy_by_axis_eV": {"a": 1.8, "c": 2.5}, "root_mean_square_fermi_speed_1e6_m_per_s": 0.37, "states_of_both_spins_at_fermi_level_per_eV_per_atom": 0.27, "electron_phonon_coupling_lambda": 0.14, "transport_electron_phonon_coupling": 0.21, "phonon_energy_below_which_half_of_the_transport_coupling_lies_meV": 28, "phonon_energy_below_which_half_of_the_resistivity_at_77K_lies_meV": 22}, "measured": ["Measured: resistivity 33.2 μΩ cm (3-layer polytype, polycrystal, 273 K)."], "structure": {"cell": {"a": 3.837, "c": 15.823}, "sites": [["Ca", "3a", 0, 0, 0], ["Si", "6c", 0, 0, 0.197]], "relaxed_in": "r²SCAN", "starting_structure": "a calculated one from the Materials Project"}, "ground_state": {"method": "r²SCAN", "program": "dft", "energy_above_hull_meV_per_atom": 0, "magnetic_order": "none"}, "notes_on_the_results": {"notes": ["The density of states is averaged over much less than 0.1 eV, and a mean over that range differs from it.", "In μΩ cm, the resistivity is 1207 times the transport coupling, λ_tr, over the square of the plasma energy in eV, times 0.89 for how fully 300 K excites the phonons, and times 0.80 for the rest: the current favours the states that scatter least, and the bands change within kT of the Fermi level. The rise with temperature and the value at 77 K are by Ziman's formula, which at 77 K lay 10 to 80% above the full Boltzmann equation in our tests.", "The wire is a square one along c, the best of three directions at right angles, whose walls scatter every electron diffusely. Wires in other directions may differ: in our two tests on cubic metals, they gave up to 7% more in NiAl, and about twice as much in ReO₃.", "The mean free path isn't scaled to the converged plasma energy, and its convergence with the mesh for the Fermi surface wasn't checked. With an eighth of the points on the mesh for the Fermi surface, the resistivity comes out 5% lower, and changes by up to 6% along single directions, and the wire's differs by 2%. That is usually mostly the coarser mesh's own error, and no error bar. The full mesh's density of states is within 3% of the converged one. There were 2 runs, in which the phonons' mesh, the k-points and the Fermi surface's mesh stood for supercells of the following widths. At 12, 37 and 98 Å, the Fermi surface wasn't well resolved, and λ was 0.15. The run at 12, 37 and 147 Å gave this result. The phonons' own mesh wasn't refined. The phonons were calculated directly at none of the wavevectors that would double the primitive cell, so an instability there could be missed."]}, "run_times": {"this_property": ["r²SCAN single point (3 atoms, 196 k-points): 6 s on 4 vCPUs (AMD EPYC).", "r²SCAN relaxation (3 atoms, 675 k-points, 2 steps): 6 s on 4 vCPUs (AMD EPYC).", "r²SCAN relaxation (3 atoms, 4,000 k-points, 2 steps): 7 s on 16 vCPUs (AMD EPYC).", "r²SCAN DFPT electron–phonon coupling with its ground state, Boltzmann resistivity and Eliashberg equations (3 atoms, 675 k-points, 25-point q-mesh, 12,800-point fine k- and q-mesh): 19 min on 16 vCPUs (AMD EPYC).", "r²SCAN DFPT electron–phonon coupling with its ground state, Boltzmann resistivity and Eliashberg equations (3 atoms, 675 k-points, 25-point q-mesh, 43,200-point fine k- and q-mesh): 6.4 min on 60 vCPUs (AMD EPYC).", "Together these used 12 vCPU-hours."]}}